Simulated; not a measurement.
{"material": "amorphous SiO₂/largely crystalline HfO₂ with an oxide layer of 50% W and 50% Zr, at 10.9×10¹⁴ cations/cm²", "family": "thinner and thicker dipole layers between amorphous silica and largely crystalline hafnia", "design": {"dopant": "Zr", "codopant": "W", "share": 50, "cations": 12}, "added_cations_1e14_per_cm2": {"W": 5.44, "Zr": 5.44}, "method": "Learned potentials made this structure. NEP89 quenched the two films, and PET-MAD relaxed them, and then, with every mass set to 25 u, melted the middle of the stack at 5000 K, held it at 3200 K for 4.5 ps, cooled it to 1400 K in 9 ps and then to 100 K, and relaxed it. r²SCAN at 500 eV (PAW, Γ point, dipole correction) then relaxed it for up to 12 steps, towards 0.12 eV/Å. Atoms tagged 0 stayed where the potentials put them, and those tagged 2 moved as one body. The undoped stacks' and crystalline oxides' values were calculated beforehand in the DFT code, with the same PAW files. A threshold shift is the vacuum step of a blank, which is the same stack with a layer of HfO₂, less this stack's. The blank's layer has as many cations as this one. What HSE06 adds to the blank is taken from a blank with eight. No cell was tested for whether bonds still join the silica to the hafnia.", "check_against_measurements": "At this dose the method failed its check. With La, Al and Y, mean shifts from the blank were 0.37 V off, where predicting no shift gives 0.29, though the three came out in the measured order. From the stack with no layer, which wasn't the check's zero, they were 0.20 V off. The measured values were interpolated or scaled from other doses, and the other elements and quantities are unchecked at this one. No measured shift was compared for W. No measured shift was compared for Zr.", "limits": "There is no silicon channel, gate metal or fixed charge, and the layer was put at the interface by hand. The potentials have no explicit long-range electrostatics. PET-MAD's energies favour large dipoles more than r²SCAN's do, so it probably exaggerates differences between layers. The slab's free faces can set its gap. The melt's height is fixed by an assumed volume for each oxide, which the added thickness mostly repeats.", "note": "This is one small glass. Its step scatters from glass to glass by 0.6 to 1.2 V, depending on the layer, so only the mean of many is a prediction. A state's shares are as the DFT code divides it among the atoms, and another division would give other shares.", "zero_of_the_shifts": "The blank only adds HfO₂ to HfO₂, which should shift nothing, yet its vacuum step lies 0.41 ± 0.05 V from that of the stack with no layer, for an unknown cause. So the zero of these shifts is unsure by about that much, and those from the blank were mostly more negative than the measured ones. This layer's mean shift is negative from the blank and positive from the stack with no layer, so the calculation doesn't show which way it moves a threshold.", "threshold_shift_of_all_cells_V": {"mean": -0.16, "standard_error": 0.068, "cells": 128, "mean_from_the_stack_with_no_layer": 0.25}, "r2SCAN": {"vacuum_step_hafnia_less_silica_eV": -1.369, "slab_gap_eV": 2.972, "highest_filled_state_shares": {"Si": 0.0, "O": 0.94, "Hf": 0.04, "Zr": 0.0, "W": 0.01}, "lowest_empty_state_shares": {"Si": 0.0, "O": 0.37, "Hf": 0.03, "Zr": 0.05, "W": 0.56}, "threshold_shift_V": -0.776, "largest_force_left_eV_per_angstrom": 0.092, "dopants": {"W": {"effective_coordination_number": 4.51, "oxygen_bond_angstrom": 1.837, "share_of_its_oxygens_on_Si": 0.04, "share_of_its_oxygens_on_Hf": 0.54}, "Zr": {"effective_coordination_number": 4.76, "oxygen_bond_angstrom": 2.048, "share_of_its_oxygens_on_Si": 0.15, "share_of_its_oxygens_on_Hf": 0.41}}, "Si_O_Si_bridges": 46, "oxygens_on_one_Si": 4, "O_O_bonds": 0}, "structure_from_the_learned_potentials": {"cell_angstrom": [10.5, 10.5, 32.0], "elements": "Si O O Si O O Si O O O O O O O O O O O Si Si O Si O O O O Si Si O O Si O O Si Si O Si O Si Si O O O O Si Si O O O O O O O Si Si O O O Si Si Si O O Si O O O Si O O O Si O Hf Hf O Hf O O O Hf O O Hf O O O O O O Hf Hf Hf O O O O Hf O Hf Hf O O Hf Hf O O Hf O Hf Hf O Hf O Hf O Hf O O O O O Hf O O Hf O O O Hf O O O O O O O O O O O Hf O Hf O Zr O W O O O O O O O O O O O O O Zr W W O W O Zr O Zr O O O O W O O Zr O O O O O W O Zr", "tags": "110110010111001001101111011001000100010100000111100100100011011010001010111222122112212221121211222211121221122221121111221122121121211221221112111111111111111111111111111111111111111111", "positions_angstrom": [[5.039, 8.974, 10.999], [3.506, 6.608, 9.97], [6.627, 9.704, 5.543], [9.003, 2.375, 11.791], [0.442, 3.037, 14.392], [6.718, 4.893, 7.736], [4.509, 2.993, 8.45], [5.871, 2.964, 9.338], [7.6, 8.615, 7.834], [1.675, 0.248, 12.898], [7.11, 5.788, 12.578], [7.532, 10.324, 9.935], [5.556, 5.339, 5.399], [1.045, 4.351, 6.06], [4.021, 9.699, 9.966], [8.348, 3.036, 8.4], [1.243, 9.675, 5.674], [7.671, 4.751, 10.263], [3.51, 6.566, 11.592], [0.204, 8.68, 6.45], [9.513, 0.1, 15.128], [7.267, 0.078, 11.531], [5.712, 10.192, 11.827], [1.981, 6.374, 12.131], [4.457, 6.346, 7.519], [7.57, 1.659, 11.676], [5.718, 5.213, 13.209], [7.862, 9.688, 6.619], [9.864, 2.401, 6.363], [1.108, 4.587, 10.518], [4.021, 10.445, 8.559], [7.293, 3.114, 5.951], [2.915, 6.08, 5.426], [0.746, 3.1, 9.996], [3.371, 5.82, 8.582], [4.822, 3.277, 6.87], [7.117, 3.914, 8.98], [8.968, 8.193, 9.921], [1.555, 5.878, 6.316], [8.31, 5.103, 11.73], [3.652, 4.265, 8.999], [3.831, 10.454, 5.439], [1.917, 5.953, 7.897], [3.85, 1.557, 8.649], [6.113, 4.17, 6.398], [0.885, 0.621, 11.558], [6.214, 8.147, 10.172], [8.153, 5.617, 16.077], [5.881, 3.577, 13.455], [1.891, 1.73, 6.292], [5.171, 9.845, 7.578], [1.544, 1.852, 10.694], [8.015, 0.734, 7.108], [0.844, 2.901, 6.796], [0.721, 6.046, 11.127], [9.223, 9.119, 5.941], [2.683, 10.059, 7.724], [0.941, 3.118, 8.41], [0.013, 8.618, 9.638], [7.542, 8.775, 9.438], [2.395, 0.167, 6.237], [4.488, 5.417, 12.175], [9.69, 5.96, 11.676], [8.362, 2.306, 6.929], [0.452, 9.917, 10.55], [4.749, 7.971, 5.52], [0.517, 7.113, 6.058], [4.431, 6.442, 5.905], [0.798, 7.284, 10.084], [0.293, 8.938, 8.057], [9.714, 2.791, 10.41], [5.069, 9.499, 5.978], [0.232, 8.035, 16.658], [6.238, 2.332, 22.465], [5.324, 9.367, 18.589], [3.764, 9.17, 24.781], [4.881, 7.422, 25.07], [6.246, 0.419, 26.542], [10.361, 7.357, 22.964], [3.762, 5.676, 24.782], [4.879, 0.421, 25.068], [5.169, 5.184, 20.712], [10.236, 2.766, 17.083], [7.544, 9.164, 26.171], [3.764, 2.173, 24.78], [0.352, 6.207, 20.688], [9.014, 5.668, 24.782], [6.29, 2.165, 24.584], [8.689, 0.415, 26.593], [4.294, 3.47, 18.416], [9.224, 7.533, 21.194], [2.296, 9.169, 26.175], [9.537, 0.331, 21.308], [3.44, 3.923, 26.594], [2.85, 4.558, 14.679], [5.065, 3.88, 23.001], [8.688, 3.913, 26.592], [4.878, 3.924, 25.068], [8.693, 7.417, 26.599], [7.541, 2.164, 26.168], [8.816, 4.085, 17.396], [6.097, 8.87, 14.796], [5.757, 2.583, 20.541], [2.293, 2.171, 26.17], [0.34, 1.731, 18.714], [0.997, 3.921, 26.544], [9.015, 9.164, 24.781], [1.525, 9.084, 22.589], [5.404, 7.713, 17.522], [10.133, 7.416, 25.073], [10.129, 3.916, 25.069], [1.044, 9.16, 24.591], [7.544, 5.666, 26.171], [10.468, 0.504, 23.033], [6.203, 9.012, 22.312], [3.445, 7.423, 26.601], [1.755, 2.03, 22.45], [5.417, 9.039, 20.495], [6.946, 0.878, 14.311], [5.593, 0.433, 22.829], [6.292, 9.163, 24.587], [6.252, 7.417, 26.544], [1.382, 5.768, 22.44], [0.531, 1.763, 20.85], [6.247, 3.92, 26.542], [2.293, 5.672, 26.174], [2.002, 7.734, 18.467], [1.04, 2.165, 24.586], [2.15, 3.995, 22.769], [3.641, 1.671, 17.461], [6.291, 5.666, 24.586], [0.573, 10.277, 17.95], [1.041, 5.665, 24.588], [0.199, 9.18, 21.065], [2.604, 0.224, 22.563], [3.439, 0.422, 26.592], [9.013, 2.164, 24.778], [9.194, 7.527, 14.19], [1.002, 7.416, 26.549], [0.998, 0.421, 26.543], [8.3, 8.3, 16.389], [6.093, 5.706, 22.45], [2.484, 7.391, 22.366], [10.129, 0.415, 25.069], [7.451, 7.199, 22.17], [7.022, 1.535, 19.243], [5.456, 5.882, 14.635], [6.416, 2.459, 14.828], [8.393, 5.492, 20.631], [0.267, 5.526, 15.347], [9.068, 0.691, 19.26], [2.242, 1.914, 18.74], [5.06, 2.195, 15.932], [4.194, 8.002, 11.985], [1.831, 4.662, 17.298], [10.066, 1.292, 12.409], [2.227, 2.166, 15.951], [5.083, 7.39, 22.974], [8.132, 2.027, 21.314], [3.314, 2.521, 21.113], [3.005, 7.851, 15.926], [1.18, 5.966, 18.798], [1.555, 3.952, 15.593], [8.936, 3.923, 21.219], [7.488, 4.061, 22.486], [9.499, 6.781, 15.783], [8.068, 9.553, 21.679], [5.033, 7.53, 15.629], [7.323, 3.134, 18.286], [8.044, 9.372, 14.468], [9.891, 5.751, 17.892], [8.162, 9.65, 12.49], [7.165, 10.083, 18.188], [9.641, 3.493, 19.534], [1.953, 8.928, 16.938], [8.699, 3.748, 12.569], [9.015, 8.084, 19.297], [9.147, 9.371, 17.909], [10.137, 4.122, 22.532], [1.7, 10.075, 15.575], [7.77, 3.132, 15.699], [5.18, 0.946, 18.574], [2.575, 4.92, 20.04], [4.052, 3.832, 20.142], [3.422, 9.979, 17.625], [0.676, 1.02, 14.525]]}, "structure_after_r2SCAN": {"cell_angstrom": [10.5, 10.5, 32.0], "elements": "Si O O Si O O Si O O O O O O O O O O O Si Si O Si O O O O Si Si O O Si O O Si Si O Si O Si Si O O O O Si Si O O O O O O O Si Si O O O Si Si Si O O Si O O O Si O O O Si O Hf Hf O Hf O O O Hf O O Hf O O O O O O Hf Hf Hf O O O O Hf O Hf Hf O O Hf Hf O O Hf O Hf Hf O Hf O Hf O Hf O O O O O Hf O O Hf O O O Hf O O O O O O O O O O O Hf O Hf O Zr O W O O O O O O O O O O O O O Zr W W O W O Zr O Zr O O O O W O O Zr O O O O O W O Zr", "tags": "110110010111001001101111011001000100010100000111100100100011011010001010111222122112212221121211222211121221122221121111221122121121211221221112111111111111111111111111111111111111111111", "positions_angstrom": [[5.076, 9.0, 11.0], [3.527, 6.614, 9.967], [6.627, 9.704, 5.543], [9.041, 2.41, 11.774], [0.66, 3.155, 14.347], [6.718, 4.893, 7.736], [4.509, 2.993, 8.45], [5.87, 2.97, 9.338], [7.6, 8.615, 7.834], [1.735, 0.305, 12.879], [7.185, 5.861, 12.549], [7.562, 10.333, 9.911], [5.556, 5.339, 5.399], [1.045, 4.351, 6.06], [4.045, 9.716, 9.973], [8.348, 3.036, 8.4], [1.243, 9.675, 5.674], [7.685, 4.749, 10.26], [3.556, 6.591, 11.589], [0.204, 8.68, 6.45], [9.672, 0.214, 15.142], [7.319, 0.105, 11.507], [5.769, 10.212, 11.82], [2.03, 6.394, 12.134], [4.457, 6.346, 7.519], [7.615, 1.692, 11.619], [5.799, 5.289, 13.193], [7.862, 9.688, 6.619], [9.864, 2.401, 6.363], [1.186, 4.616, 10.499], [4.021, 10.445, 8.559], [7.293, 3.114, 5.951], [2.915, 6.08, 5.426], [0.788, 3.133, 9.994], [3.371, 5.82, 8.582], [4.822, 3.277, 6.87], [7.117, 3.914, 8.98], [8.99, 8.198, 9.922], [1.555, 5.878, 6.316], [8.352, 5.122, 11.711], [3.652, 4.265, 8.999], [3.831, 10.454, 5.439], [1.917, 5.953, 7.897], [3.85, 1.557, 8.649], [6.113, 4.17, 6.398], [0.913, 0.652, 11.55], [6.239, 8.161, 10.174], [8.378, 5.72, 16.025], [5.994, 3.659, 13.445], [1.891, 1.73, 6.292], [5.171, 9.845, 7.578], [1.573, 1.877, 10.683], [8.015, 0.734, 7.108], [0.844, 2.901, 6.796], [0.778, 6.065, 11.119], [9.223, 9.119, 5.941], [2.683, 10.059, 7.724], [0.941, 3.118, 8.41], [0.032, 8.636, 9.644], [7.566, 8.78, 9.436], [2.395, 0.167, 6.237], [4.567, 5.464, 12.159], [9.745, 5.95, 11.646], [8.362, 2.306, 6.929], [0.462, 9.945, 10.549], [4.749, 7.971, 5.52], [0.517, 7.113, 6.058], [4.431, 6.442, 5.905], [0.839, 7.316, 10.091], [0.293, 8.938, 8.057], [9.752, 2.859, 10.41], [5.069, 9.499, 5.978], [0.463, 8.155, 16.582], [6.468, 2.425, 22.426], [5.532, 9.473, 18.573], [4.01, 9.26, 24.758], [5.127, 7.512, 25.047], [6.492, 0.509, 26.519], [10.584, 7.452, 22.934], [4.008, 5.765, 24.758], [5.125, 0.511, 25.044], [5.361, 5.278, 20.685], [10.498, 2.865, 17.034], [7.79, 9.254, 26.148], [4.01, 2.263, 24.756], [0.615, 6.321, 20.643], [9.26, 5.758, 24.759], [6.536, 2.255, 24.561], [8.935, 0.505, 26.569], [4.566, 3.565, 18.365], [9.467, 7.619, 21.152], [2.542, 9.259, 26.151], [9.786, 0.406, 21.272], [3.686, 4.012, 26.571], [3.063, 4.716, 14.538], [5.305, 3.963, 22.98], [8.934, 4.003, 26.568], [5.124, 4.013, 25.044], [8.939, 7.506, 26.575], [7.787, 2.254, 26.145], [9.061, 4.172, 17.322], [6.288, 8.985, 14.785], [6.012, 2.699, 20.504], [2.539, 2.261, 26.146], [0.568, 1.831, 18.687], [1.243, 4.011, 26.52], [9.261, 9.254, 24.758], [1.756, 9.19, 22.565], [5.593, 7.822, 17.501], [10.379, 7.506, 25.05], [10.375, 4.006, 25.045], [1.29, 9.25, 24.567], [7.79, 5.755, 26.148], [10.709, 0.585, 23.003], [6.459, 9.101, 22.29], [3.691, 7.513, 26.577], [2.009, 2.121, 22.406], [5.677, 9.156, 20.473], [7.162, 0.976, 14.253], [5.852, 0.523, 22.804], [6.538, 9.252, 24.563], [6.498, 7.506, 26.521], [1.607, 5.874, 22.417], [0.794, 1.821, 20.809], [6.493, 4.009, 26.519], [2.539, 5.761, 26.15], [2.238, 7.856, 18.42], [1.286, 2.255, 24.563], [2.39, 4.1, 22.703], [3.888, 1.774, 17.424], [6.537, 5.756, 24.562], [0.806, 10.36, 17.955], [1.287, 5.755, 24.565], [0.447, 9.265, 21.028], [2.852, 0.318, 22.544], [3.685, 0.512, 26.569], [9.259, 2.254, 24.755], [9.407, 7.645, 14.131], [1.248, 7.506, 26.526], [1.244, 0.511, 26.52], [8.512, 8.384, 16.35], [6.297, 5.802, 22.419], [2.712, 7.49, 22.366], [10.375, 0.505, 25.045], [7.673, 7.263, 22.091], [7.254, 1.631, 19.209], [5.579, 5.978, 14.616], [6.657, 2.561, 14.78], [8.661, 5.58, 20.551], [0.485, 5.641, 15.273], [9.295, 0.768, 19.229], [2.461, 2.079, 18.65], [5.369, 2.288, 15.952], [4.229, 8.03, 11.984], [2.107, 4.84, 17.179], [10.113, 1.348, 12.406], [2.529, 2.335, 15.869], [5.327, 7.49, 22.948], [8.366, 2.106, 21.284], [3.563, 2.585, 21.063], [3.203, 8.03, 15.852], [1.422, 6.078, 18.737], [1.828, 4.073, 15.51], [9.155, 4.015, 21.171], [7.719, 4.169, 22.423], [9.722, 6.881, 15.715], [8.328, 9.627, 21.67], [5.209, 7.64, 15.614], [7.588, 3.208, 18.218], [8.223, 9.46, 14.443], [10.136, 5.831, 17.833], [8.249, 9.702, 12.454], [7.376, 10.175, 18.149], [9.889, 3.552, 19.499], [2.15, 9.067, 16.914], [8.719, 3.769, 12.575], [9.261, 8.187, 19.256], [9.359, 9.47, 17.867], [10.369, 4.224, 22.468], [1.892, 10.27, 15.591], [8.041, 3.231, 15.612], [5.402, 1.048, 18.571], [2.79, 4.976, 19.926], [4.27, 3.918, 20.087], [3.649, 10.103, 17.592], [0.828, 1.143, 14.518]]}, "run_times": ["melt and quench of 2 cells with the learned potential PET-MAD, 64 runs (186 atoms): 4,592 to 6,851 s each on 4 vCPUs (AMD EPYC).", "r²SCAN relaxation, 128 runs (186 atoms): 148 to 1,033 s each on 16 vCPUs (AMD EPYC, Intel Xeon).", "HSE06 single point, 4 runs (186 atoms): 611 to 1,264 s each on 16 vCPUs (AMD EPYC, Intel Xeon)."]}